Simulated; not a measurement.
{"formula": "Sc2CF2", "space_group": "R-3m", "property": "spin–orbit splittings at the band edges", "method": {"name": "r²SCAN with spin–orbit coupling", "program": "dft", "known_error": "In our tests on 11 semiconductors with no atom heavier than tellurium, r²SCAN's split-off energies were typically 5% under the measured ones (in Carrier and Wei, arXiv:cond-mat/0403409), while its gaps are usually too narrow, and its spin splittings have had only one test against measurement (Sakano et al., arXiv:1205.3005)."}, "notes": ["The bands, and so the gap, were made self-consistent with spin–orbit coupling, with no atom moved.", "The crystal has an inversion, which with time reversal keeps every level twofold, so no band's spins are split.", "Coordinates of k are in the reciprocal axes of the conventional cell.", "The remaining notes are on the crystal's structure and ground state.", "The gap in r²SCAN+rVV10 is typically 20 to 30% too narrow, by our tests."], "structure": {"cell": {"a": 3.26, "c": 21.147}, "sites": [["Sc", "6c", 0, 0, 0.3931], ["C", "3a", 0, 0, 0], ["F", "6c", 0, 0, 0.2204]], "relaxed_in": "r²SCAN+rVV10", "starting_structure": "a calculated one from the Alexandria database"}, "values": {"r²SCAN_gap_without_the_coupling_eV": 1.23, "r²SCAN_gap_with_the_coupling_eV": 1.23, "valence_top_at": "Γ", "conduction_bottom_at": "zone-boundary point k = (0, 0.5, 1)", "valence_spin_splitting_meV": 0, "valence_spin_splitting_coefficient_α_eV_Å": 0, "conduction_spin_splitting_meV": 0, "conduction_spin_splitting_coefficient_α_eV_Å": 0}, "ground_state": {"method": "r²SCAN+rVV10", "program": "dft", "energy_above_hull_meV_per_atom": 21, "magnetic_order": "none"}, "notes_on_the_results": {"notes": ["Without the coupling, neither edge is a threefold level that lies clear of the other bands, so no split-off energy is given.", "The remaining notes are on the crystal's structure and ground state.", "The crystal's relaxation began in space group C2/m with 5 atoms in the primitive cell, and ended within 0.03 Å of the higher symmetry of space group R-3m.", "The crystal lies 21 meV per atom above another structure of this formula, one from our own calculations in space group P-3m1."]}, "run_times": {"this_property": ["r²SCAN single point, 2 runs (5 atoms): 5 s (144 k-points) and 8 s (576 k-points) on 4 vCPUs (AMD EPYC).", "r²SCAN single point with band energies, 2 runs (5 atoms, 144 k-points): 7 s (bands at 63 k-points) and 8 s (bands at 233 k-points) on 4 vCPUs (AMD EPYC).", "r²SCAN+SOC single point with band energies (5 atoms, 144 k-points, with a search for the band edges over many further k-points): 6 s on 16 vCPUs (AMD EPYC).", "Together these used 3.5 vCPU-minutes."]}}